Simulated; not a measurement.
{"material": "amorphous SiO₂/largely crystalline HfO₂ with an oxide layer of 75% Y and 25% Ga", "family": "dipole layers between amorphous silica and largely crystalline hafnia", "design": {"dopant": "Ga", "codopant": "Y", "share": 75}, "added_cations_1e14_per_cm2": {"Ga": 1.81, "Y": 5.44}, "method": "Learned potentials made this structure. NEP89 quenched the two films, and PET-MAD relaxed them, and then, with every mass set to 25 u, melted the middle of the stack at 5000 K, held it at 3200 K for 4.5 ps, cooled it to 1400 K in 9 ps and then to 100 K, and relaxed it. r²SCAN at 500 eV (PAW, Γ point, dipole correction) then relaxed it for up to 12 steps, towards 0.12 eV/Å. Atoms tagged 0 stayed where the potentials put them, and those tagged 2 moved as one body. The undoped stacks' and crystalline oxides' values were calculated beforehand in the DFT code, with the same PAW files. A threshold shift is the vacuum step of a blank, which is the same stack with a layer of HfO₂, less this stack's.", "check_against_measurements": "This method missed its check: for six elements, differences between mean shifts were 0.32 V off, where 0.25 was allowed and predicting no change gives 0.44. That supports a large change's direction, and not its size. The other quantities are unchecked. No measured shift was compared for Ga. Measured with Y alone, in other stacks: −0.14 V for 0.1 nm of its oxide, and −0.22 V for 0.7 nm (Zheng et al., IEEE Transactions on Electron Devices, 2022).", "limits": "There is no silicon channel, gate metal or fixed charge, and the layer was put at the interface by hand. The potentials have no explicit long-range electrostatics. PET-MAD's energies favour large dipoles more than r²SCAN's do, so it probably exaggerates differences between layers. The slab's free faces can set its gap. The melt's height is fixed by an assumed volume for each oxide, which the added thickness mostly repeats.", "note": "This is one small glass. Its step scatters from glass to glass by 0.6 to 1.2 V, depending on the layer, so only the mean of many is a prediction. A state's shares are as the DFT code divides it among the atoms, and another division would give other shares.", "zero_of_the_shifts": "The blank only adds HfO₂ to HfO₂, which should shift nothing, yet its vacuum step lies 0.26 ± 0.05 V from that of the stack with no layer, for an unknown cause. So the zero of these shifts is unsure by about that much, and those from the blank were mostly more negative than the measured ones. This layer's mean shift is negative from the blank and positive from the stack with no layer, so the calculation doesn't show which way it moves a threshold.", "threshold_shift_of_all_cells_V": {"mean": -0.229, "standard_error": 0.067, "cells": 128, "mean_from_the_stack_with_no_layer": 0.036}, "r2SCAN": {"vacuum_step_hafnia_less_silica_eV": -1.399, "slab_gap_eV": 4.214, "highest_filled_state_shares": {"O": 0.94, "Si": 0.0, "Hf": 0.02, "Y": 0.02, "Ga": 0.01}, "lowest_empty_state_shares": {"O": 0.4, "Si": 0.0, "Hf": 0.58, "Y": 0.0, "Ga": 0.01}, "threshold_shift_V": -0.291, "largest_force_left_eV_per_angstrom": 0.088, "dopants": {"Ga": {"effective_coordination_number": 4.13, "oxygen_bond_angstrom": 1.879, "share_of_its_oxygens_on_Si": 0.44, "share_of_its_oxygens_on_Hf": 0.33}, "Y": {"effective_coordination_number": 5.25, "oxygen_bond_angstrom": 2.254, "share_of_its_oxygens_on_Si": 0.45, "share_of_its_oxygens_on_Hf": 0.52}}, "Si_O_Si_bridges": 41, "oxygens_on_one_Si": 14, "O_O_bonds": 0}, "structure_from_the_learned_potentials": {"cell_angstrom": [10.5, 10.5, 29.0], "elements": "O O O O O O O O O Si O O Si Si O Si Si Si O O O O O O O Si O O O O O Si O O O O O O O O O O Si Si Si O Si O O O Si O O O Si Si O O Si Si Si O Si O Si Si O O Si O Si Si O Hf O O O O O O O Hf Hf O O O Hf Hf O Hf O O O Hf Hf O Hf O O O Hf O O O O O O Hf O O O O Hf O O Hf O Hf Hf O O O O Hf O Hf O O O O O Hf O Hf Hf O Hf Hf O Hf O Hf O O O O O O O O Y Y O Ga O O Y Y O O O Y Y Ga", "tags": "10010001001010111010110111011000110111100011001000000010111011111011000022212112122111212112221111111212121121222111112212211211122222122122212211111111111111111111", "positions_angstrom": [[4.339, 2.908, 8.922], [7.977, 2.748, 6.884], [0.426, 9.484, 7.466], [2.109, 2.13, 10.376], [2.584, 2.646, 5.756], [4.185, 0.449, 6.217], [9.515, 9.741, 5.279], [4.641, 9.274, 15.788], [2.039, 4.202, 7.782], [7.746, 1.691, 8.079], [0.52, 9.651, 12.128], [6.371, 1.012, 7.622], [3.129, 1.749, 9.218], [0.568, 9.525, 5.839], [5.71, 0.378, 14.004], [5.041, 4.352, 9.376], [1.695, 5.962, 11.43], [9.56, 9.828, 8.254], [6.381, 10.242, 10.366], [1.297, 8.131, 5.342], [8.636, 6.131, 10.13], [3.908, 0.409, 9.816], [8.597, 4.931, 5.642], [8.954, 8.084, 11.901], [7.552, 2.022, 9.668], [3.792, 4.017, 12.282], [0.085, 3.268, 6.254], [2.62, 7.194, 12.013], [4.466, 8.421, 10.53], [8.351, 9.051, 7.498], [9.152, 0.88, 8.084], [5.559, 10.349, 6.875], [4.193, 4.636, 13.769], [0.193, 6.256, 12.007], [2.138, 6.81, 7.518], [2.396, 7.11, 15.209], [9.825, 9.281, 9.73], [6.765, 1.818, 12.118], [1.594, 5.889, 9.845], [9.245, 4.48, 8.226], [2.243, 1.184, 7.908], [7.773, 6.522, 7.593], [9.02, 6.448, 11.679], [4.415, 9.963, 14.345], [9.147, 3.828, 6.718], [1.614, 5.299, 5.459], [6.721, 1.616, 13.737], [8.038, 7.598, 5.256], [1.598, 0.23, 5.506], [6.657, 4.666, 8.853], [1.607, 3.85, 6.264], [4.051, 5.562, 8.776], [10.165, 6.702, 6.622], [6.602, 9.758, 5.735], [7.327, 0.957, 10.885], [1.216, 6.734, 6.183], [3.729, 2.44, 12.704], [4.385, 1.676, 16.164], [4.994, 9.704, 9.686], [2.69, 1.112, 6.339], [4.237, 7.771, 12.021], [2.302, 4.58, 11.968], [9.622, 9.459, 11.316], [4.157, 8.988, 13.073], [1.355, 7.542, 16.402], [8.066, 5.465, 8.774], [4.847, 4.33, 11.042], [8.688, 0.272, 11.465], [8.619, 6.443, 6.22], [5.19, 9.317, 8.107], [2.451, 5.576, 8.53], [8.099, 9.102, 5.886], [5.498, 4.042, 21.926], [4.028, 7.542, 23.314], [2.732, 2.295, 23.689], [1.624, 7.442, 18.042], [5.174, 9.292, 23.739], [6.069, 2.989, 14.338], [9.226, 9.872, 19.187], [8.027, 4.043, 21.736], [6.823, 2.366, 20.128], [6.614, 5.792, 22.217], [1.364, 2.295, 22.214], [1.528, 2.176, 20.133], [1.816, 4.339, 18.017], [3.007, 0.29, 14.227], [1.365, 9.294, 22.211], [0.317, 0.595, 19.349], [10.426, 2.292, 23.74], [3.295, 0.424, 19.624], [1.483, 9.645, 20.146], [2.733, 9.297, 23.686], [2.731, 5.798, 23.688], [4.028, 0.542, 23.316], [2.871, 3.946, 19.632], [6.659, 7.733, 17.902], [5.393, 2.326, 17.704], [9.264, 6.924, 17.676], [10.236, 1.611, 16.32], [1.625, 5.794, 20.12], [5.854, 5.719, 17.849], [2.778, 7.544, 21.729], [6.97, 3.801, 17.898], [5.173, 5.791, 23.739], [5.134, 0.355, 18.507], [7.982, 5.795, 23.693], [7.236, 1.241, 17.5], [8.161, 4.128, 19.652], [0.248, 4.044, 21.927], [3.93, 8.977, 19.409], [0.249, 7.544, 21.926], [10.426, 9.294, 23.739], [9.279, 7.543, 23.319], [4.58, 4.278, 17.121], [9.447, 5.688, 20.022], [3.094, 7.163, 19.494], [6.778, 9.338, 20.121], [8.713, 2.581, 17.066], [4.027, 4.041, 23.317], [8.028, 0.544, 21.734], [0.617, 5.977, 16.366], [7.984, 2.296, 23.694], [8.029, 7.542, 21.735], [7.542, 0.571, 19.476], [9.45, 4.26, 17.921], [6.615, 2.294, 22.219], [1.952, 0.582, 18.095], [6.895, 5.833, 15.944], [6.85, 5.688, 19.752], [2.778, 0.544, 21.73], [5.5, 0.544, 21.927], [9.28, 0.542, 23.318], [0.249, 0.544, 21.923], [1.363, 5.795, 22.213], [0.268, 5.699, 18.507], [5.174, 2.293, 23.744], [6.616, 9.293, 22.216], [5.14, 8.916, 17.671], [5.502, 7.543, 21.926], [9.278, 4.043, 23.32], [7.983, 9.296, 23.692], [8.977, 5.897, 15.936], [2.775, 4.044, 21.732], [10.425, 5.794, 23.741], [2.436, 3.094, 15.251], [8.158, 1.368, 14.4], [8.144, 5.548, 12.635], [0.646, 1.721, 13.667], [9.033, 3.845, 15.334], [5.326, 6.74, 12.489], [1.996, 1.033, 12.231], [2.754, 4.993, 16.048], [4.19, 5.484, 19.601], [4.165, 2.701, 14.594], [4.054, 2.388, 19.288], [9.227, 2.014, 19.116], [6.354, 5.333, 13.781], [1.838, 1.083, 15.898], [9.504, 7.09, 14.547], [0.796, 8.936, 15.841], [4.207, 7.064, 17.654], [8.255, 7.712, 19.472], [0.714, 8.03, 13.729], [9.717, 2.303, 14.494]]}, "structure_after_r2SCAN": {"cell_angstrom": [10.5, 10.5, 29.0], "elements": "O O O O O O O O O Si O O Si Si O Si Si Si O O O O O O O Si O O O O O Si O O O O O O O O O O Si Si Si O Si O O O Si O O O Si Si O O Si Si Si O Si O Si Si O O Si O Si Si O Hf O O O O O O O Hf Hf O O O Hf Hf O Hf O O O Hf Hf O Hf O O O Hf O O O O O O Hf O O O O Hf O O Hf O Hf Hf O O O O Hf O Hf O O O O O Hf O Hf Hf O Hf Hf O Hf O Hf O O O O O O O O Y Y O Ga O O Y Y O O O Y Y Ga", "tags": "10010001001010111010110111011000110111100011001000000010111011111011000022212112122111212112221111111212121121222111112212211211122222122122212211111111111111111111", "positions_angstrom": [[4.37, 2.926, 8.868], [7.977, 2.748, 6.884], [0.426, 9.484, 7.466], [2.124, 2.26, 10.305], [2.584, 2.646, 5.756], [4.185, 0.449, 6.217], [9.515, 9.741, 5.279], [4.552, 9.556, 15.771], [2.039, 4.202, 7.782], [7.746, 1.691, 8.079], [0.488, 9.785, 12.051], [6.371, 1.012, 7.622], [3.143, 1.805, 9.18], [0.568, 9.525, 5.839], [5.692, 0.514, 13.946], [5.052, 4.365, 9.348], [1.666, 6.061, 11.393], [9.56, 9.828, 8.254], [6.353, 10.307, 10.353], [1.297, 8.131, 5.342], [8.623, 6.149, 10.126], [3.898, 0.472, 9.799], [8.597, 4.931, 5.642], [8.876, 8.183, 11.825], [7.538, 2.08, 9.64], [3.755, 4.124, 12.22], [0.085, 3.268, 6.254], [2.6, 7.289, 11.975], [4.419, 8.499, 10.505], [8.351, 9.051, 7.498], [9.152, 0.88, 8.084], [5.559, 10.349, 6.875], [4.136, 4.777, 13.694], [0.176, 6.394, 11.961], [2.138, 6.81, 7.518], [2.468, 7.363, 15.082], [9.828, 9.304, 9.723], [6.72, 1.934, 12.062], [1.572, 5.935, 9.815], [9.245, 4.48, 8.226], [2.243, 1.184, 7.908], [7.773, 6.522, 7.593], [8.999, 6.552, 11.66], [4.382, 10.114, 14.27], [9.147, 3.828, 6.718], [1.614, 5.299, 5.459], [6.679, 1.767, 13.685], [8.038, 7.598, 5.256], [1.598, 0.23, 5.506], [6.657, 4.666, 8.853], [1.607, 3.85, 6.264], [4.051, 5.562, 8.776], [10.165, 6.702, 6.622], [6.602, 9.758, 5.735], [7.284, 1.036, 10.863], [1.216, 6.734, 6.183], [3.697, 2.555, 12.643], [4.318, 1.919, 16.078], [4.974, 9.763, 9.669], [2.69, 1.112, 6.339], [4.223, 7.853, 11.989], [2.252, 4.674, 11.937], [9.572, 9.549, 11.284], [4.201, 9.037, 13.076], [1.423, 7.852, 16.248], [8.066, 5.465, 8.774], [4.827, 4.379, 11.0], [8.649, 0.361, 11.429], [8.619, 6.443, 6.22], [5.19, 9.317, 8.107], [2.451, 5.576, 8.53], [8.099, 9.102, 5.886], [5.351, 4.443, 21.719], [3.881, 7.943, 23.107], [2.586, 2.696, 23.482], [1.603, 7.792, 17.881], [5.028, 9.693, 23.532], [6.026, 3.144, 14.264], [9.106, 10.293, 18.981], [7.88, 4.444, 21.529], [6.68, 2.766, 19.927], [6.468, 6.193, 22.01], [1.217, 2.696, 22.007], [1.395, 2.564, 19.914], [1.712, 4.69, 17.828], [2.974, 0.417, 14.062], [1.218, 9.695, 22.004], [0.213, 1.018, 19.034], [10.279, 2.693, 23.533], [3.188, 0.808, 19.457], [1.326, 10.091, 19.932], [2.586, 9.698, 23.479], [2.584, 6.199, 23.481], [3.881, 0.943, 23.109], [2.753, 4.309, 19.445], [6.651, 8.077, 17.687], [5.318, 2.688, 17.567], [9.238, 7.316, 17.465], [10.175, 1.866, 16.307], [1.533, 6.178, 19.927], [5.803, 6.093, 17.664], [2.631, 7.945, 21.522], [6.905, 4.165, 17.725], [5.026, 6.192, 23.532], [5.103, 0.751, 18.436], [7.835, 6.196, 23.486], [7.156, 1.614, 17.321], [8.086, 4.51, 19.459], [0.101, 4.446, 21.72], [3.826, 9.367, 19.292], [0.102, 7.945, 21.719], [10.279, 9.695, 23.532], [9.132, 7.944, 23.112], [4.526, 4.63, 16.906], [9.368, 6.072, 19.829], [3.043, 7.52, 19.349], [6.655, 9.693, 19.889], [8.636, 2.947, 16.903], [3.88, 4.442, 23.11], [7.881, 0.945, 21.528], [0.603, 6.335, 16.174], [7.837, 2.697, 23.487], [7.882, 7.944, 21.528], [7.416, 0.962, 19.3], [9.369, 4.672, 17.691], [6.468, 2.695, 22.012], [1.919, 0.932, 17.886], [6.887, 6.137, 15.782], [6.764, 6.08, 19.549], [2.631, 0.945, 21.523], [5.353, 0.945, 21.72], [9.134, 0.943, 23.111], [0.102, 0.945, 21.716], [1.216, 6.196, 22.006], [0.199, 6.08, 18.315], [5.028, 2.694, 23.537], [6.469, 9.694, 22.009], [5.138, 9.294, 17.638], [5.355, 7.944, 21.719], [9.131, 4.444, 23.114], [7.837, 9.697, 23.485], [8.956, 6.24, 15.754], [2.628, 4.445, 21.526], [10.278, 6.195, 23.534], [2.337, 3.267, 15.108], [8.127, 1.57, 14.339], [8.162, 5.662, 12.662], [0.575, 1.822, 13.6], [9.025, 4.111, 15.148], [5.311, 6.791, 12.377], [1.936, 1.187, 12.142], [2.664, 5.192, 15.845], [4.097, 5.812, 19.439], [4.096, 2.88, 14.513], [3.938, 2.767, 19.106], [9.094, 2.456, 18.967], [6.318, 5.448, 13.722], [1.744, 1.22, 15.714], [9.51, 7.424, 14.382], [0.901, 9.256, 15.66], [4.201, 7.458, 17.589], [8.205, 8.108, 19.262], [0.788, 8.226, 13.6], [9.678, 2.512, 14.396]]}, "run_times": ["melt and quench of 2 cells with the learned potential PET-MAD, 64 runs (164 atoms): 2,831 to 5,038 s each on 4 vCPUs (AMD EPYC, Intel Xeon).", "r²SCAN relaxation, 128 runs (164 atoms): 103 to 878 s each on 16 vCPUs (AMD EPYC, Intel Xeon).", "HSE06 single point, 4 runs (164 atoms): 434 to 702 s each on 16 vCPUs (AMD EPYC, Intel Xeon)."]}